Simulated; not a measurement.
{"formula": "VO2", "space_group": "P2_1/c", "property": "phonon spectrum", "method": {"name": "harmonic phonons by finite displacements in r²SCAN+U", "program": "The DFT code for the forces and phonopy 4.13 for the interpolation, with our own scripts for the force constants and sums", "known_error": "In our tests of r²SCAN on magnetic insulators, mostly with a U, the highest optical frequency at Γ, without any longitudinal shift, was typically 1% from the measured one and at worst 35% (17 crystals), and the entropy, which lacks the spins' part, up to 22% too low (4)."}, "notes": ["The force constants are from frozen waves at 8 distinct wavevectors, on a superlattice that is at least 8 Å across.", "The LO–TO splitting is from Born charges and ε∞ found by perturbation theory with PBEsol+U, on the crystal as relaxed in PBEsol+U, so the longitudinal modes and the highest frequency are less sure than the rest.", "On a superlattice under 10 Å across the displacements may be off by 5% or more, since it has few of the long waves on which they rest.", "The sums over the modes are given whether or not the crystal survives to each temperature, and leave out anharmonicity, thermal expansion and the spins' part.", "An instability between the calculated wavevectors could be missed, as could a weak one to a uniform strain.", "The Debye temperature is that of a Debye spectrum with the same mean frequency, and can lie far from the usual one, which rests on the sound waves.", "The dispersion's lines are in the reciprocal axes of the conventional cell, and run from Γ up to the wave that doubles the primitive cell. A point with * is interpolated, which is least sure for the lowest branches, and can make a real mode imaginary. At ζ = 0 the longitudinal modes have their shift for that direction. On a superlattice under 10 Å across, a low mode with * can be off by half or more, as one was in our test of HfVGe.", "Wavevectors q are in the reciprocal axes of the conventional cell.", "The remaining notes are on the crystal's structure and ground state.", "A real form can lie above another if it is made at high pressure or temperature. DFT can also misrank two forms, as r²SCAN puts rutile above anatase, and hcp Co above bcc.", "r²SCAN+U can choose the wrong magnetic order, or give one to a crystal that really has none.", "A U can give moments to a compound with one d electron that really has none, as it does the metal SrVO₃, and VO₂, whose ions really pair."], "caution": "The crystal's structure or ground state is in some doubt; see the notes after the results.", "structure": {"cell": {"a": 5.362, "b": 4.457, "c": 5.35, "beta": 111.94}, "sites": [["V", "4e", 0.2482, 0.01, 0.2364], ["O", "4e", 0.1021, 0.7019, 0.4053], ["O", "4e", 0.4017, 0.2005, 0.6085]], "relaxed_in": "r²SCAN+U (U = 1 eV on V)", "starting_structure": "a measured one from the Crystallography Open Database"}, "values": {"has_imaginary_modes": false, "highest_frequency_cm-1": 826, "optical_frequencies_at_gamma_cm-1": [103, 106, 119, 152, 161, 164, 206, 207, 233, 241, 241, 309, 311, 369, 374, 379, 388, 422, 433, 443, 457, 474, 482, 486, 489, 503, 529, 541, 567, 622, 674, 677, 820], "frequencies_at_zone_boundary_cm-1": {"q = (1/2, 1/2, 1/2)": [62, 62, 123, 123, 129, 129, 209, 209, 237, 237, 276, 276, 298, 298, 320, 320, 368, 368, 384, 384, 388, 388, 442, 442, 459, 459, 493, 493, 541, 541, 564, 564, 677, 677, 780, 780], "q = (0, 0, 1/2)": [77, 77, 145, 145, 178, 178, 211, 211, 237, 237, 272, 272, 300, 300, 322, 322, 355, 355, 377, 377, 411, 411, 440, 440, 473, 473, 493, 493, 540, 540, 568, 568, 688, 688, 773, 773], "q = (1/2, 1/2, 0)": [102, 102, 134, 134, 216, 216, 223, 223, 252, 252, 278, 278, 302, 302, 327, 327, 347, 347, 367, 367, 393, 393, 415, 415, 476, 476, 491, 491, 528, 528, 550, 550, 720, 720, 767, 767], "q = (1/2, 0, 0)": [125, 130, 136, 140, 201, 212, 216, 228, 231, 233, 277, 304, 304, 307, 317, 344, 345, 363, 376, 377, 398, 414, 415, 436, 477, 477, 489, 517, 527, 537, 552, 558, 686, 734, 735, 794], "q = (1/2, 0, 1/2)": [126, 126, 186, 186, 211, 211, 251, 251, 287, 287, 295, 295, 311, 311, 321, 321, 357, 357, 393, 393, 398, 398, 417, 417, 480, 480, 507, 507, 534, 534, 562, 562, 667, 667, 812, 812], "q = (0, 1/2, 0)": [127, 127, 178, 178, 191, 191, 214, 214, 261, 261, 283, 283, 294, 294, 296, 296, 340, 340, 386, 386, 405, 405, 437, 437, 468, 468, 498, 498, 522, 522, 550, 550, 701, 701, 812, 812], "q = (0, 1/2, 1/2)": [129, 129, 131, 131, 221, 221, 230, 230, 245, 245, 289, 289, 307, 307, 307, 307, 355, 355, 368, 368, 386, 386, 426, 426, 448, 448, 489, 489, 537, 537, 539, 539, 728, 728, 766, 766]}, "dispersion_cm-1": {"(ζ, 0, 0)": {"ζ = 0": [0, 0, 0, 106, 119, 152, 161, 164, 206, 207, 225, 241, 241, 302, 309, 369, 374, 379, 388, 416, 422, 433, 443, 457, 482, 486, 489, 503, 529, 541, 567, 622, 651, 674, 716, 820], "ζ = 1/4*": [79, 86, 122, 127, 166, 177, 183, 209, 224, 231, 241, 258, 278, 280, 310, 356, 357, 373, 392, 401, 420, 422, 435, 450, 470, 485, 486, 518, 523, 547, 549, 583, 676, 700, 725, 812], "ζ = 1/2": [125, 130, 136, 140, 201, 212, 216, 228, 231, 233, 277, 304, 304, 307, 317, 344, 345, 363, 376, 377, 398, 414, 415, 436, 477, 477, 489, 517, 527, 537, 552, 558, 686, 734, 735, 794]}, "(0, ζ, 0)": {"ζ = 0": [0, 0, 0, 103, 106, 152, 161, 162, 206, 207, 233, 241, 241, 305, 311, 356, 369, 374, 388, 409, 422, 433, 443, 458, 474, 482, 486, 498, 529, 541, 567, 622, 673, 677, 784, 820], "ζ = 1/4*": [80, 108, 142, 153, 180, 186, 195, 201, 204, 221, 229, 231, 279, 301, 305, 335, 347, 363, 389, 397, 420, 429, 429, 457, 463, 483, 492, 498, 526, 527, 543, 597, 689, 693, 795, 818], "ζ = 1/2": [127, 127, 178, 178, 191, 191, 214, 214, 261, 261, 283, 283, 294, 294, 296, 296, 340, 340, 386, 386, 405, 405, 437, 437, 468, 468, 498, 498, 522, 522, 550, 550, 701, 701, 812, 812]}, "(0, 0, ζ)": {"ζ = 0": [0, 0, 0, 103, 106, 119, 152, 161, 164, 206, 207, 241, 241, 306, 309, 364, 369, 379, 388, 422, 433, 443, 449, 457, 482, 486, 489, 503, 507, 541, 567, 622, 658, 674, 720, 820], "ζ = 1/4*": [63, 67, 106, 114, 144, 160, 172, 180, 207, 225, 241, 262, 269, 284, 312, 343, 354, 387, 388, 409, 413, 431, 445, 451, 466, 483, 490, 501, 526, 544, 563, 594, 678, 681, 731, 810], "ζ = 1/2": [77, 77, 145, 145, 178, 178, 211, 211, 237, 237, 272, 272, 300, 300, 322, 322, 355, 355, 377, 377, 411, 411, 440, 440, 473, 473, 493, 493, 540, 540, 568, 568, 688, 688, 773, 773]}}, "density_of_states": {"bin_width_cm-1": 50, "percent_of_modes": [0, 2, 7, 6, 12, 10, 10, 11, 10, 10, 8, 4, 0, 3, 3, 4, 1]}, "mean_frequency_cm-1": 383, "mean_frequency_by_element_cm-1": {"V": 282, "O": 434}, "debye_temperature_of_the_mean_frequency_K": 735, "widest_gap_cm-1": 13, "branch_groups": [{"branches": 32, "range_cm-1": [0, 622], "kinetic_energy_percent": {"O": 64, "V": 36}}, {"branches": 4, "range_cm-1": [635, 826], "kinetic_energy_percent": {"O": 91}}], "zero_point_energy_meV_per_atom": 71.3, "vibrational_free_energy_meV_per_atom": {"50 K": 71, "100 K": 70, "200 K": 64, "298 K": 50, "600 K": -26, "1000 K": -182}, "vibrational_entropy_J_per_K_mol_atoms": {"50 K": 0.5, "100 K": 2.9, "200 K": 9.8, "298 K": 16.4, "600 K": 31.2, "1000 K": 43.3}, "isochoric_heat_capacity_J_per_K_mol_atoms": {"50 K": 1.5, "100 K": 6.1, "200 K": 14.2, "298 K": 18.6, "600 K": 23.0, "1000 K": 24.2}, "isochoric_specific_heat_at_298_K_J_per_g_K": 0.672, "mean_on_site_force_constant_N_per_m": {"V": 307, "O": 205}, "rms_displacement_along_one_axis_at_298_K_Å": {"V": 0.068, "O": 0.072}, "rms_displacement_along_one_axis_at_0_K_Å": {"V": 0.04, "O": 0.054}, "rms_displacement_by_axis_at_298_K_Å": {"V": {"a": 0.072, "b": 0.069, "c": 0.064}, "O": {"a": 0.072, "b": 0.074, "c": 0.072}}}, "measured": ["Measured: Debye temperature 750 K (semiconducting (low-temperature), 150 to 300 K, calorimetric, heat capacity).", "Measured: Debye temperature 750 K.", "Measured: heat capacity 28.3 cal/(mol K) for V2O4 (298 K).", "Measured: heat capacity 114.72 J/(mol K) for V2O4 (298 K).", "Measured: highest zone-centre phonon 710 cm⁻¹ (low-temperature phase, infrared-active, E perpendicular to a_m, infrared spectroscopy).", "Measured: standard entropy 101.7 J/(mol K) for V2O4 (298 K).", "Measured: standard entropy 51 J/(mol K) (298 K)."], "ground_state": {"method": "r²SCAN+U", "program": "dft", "energy_above_hull_meV_per_atom": 9, "magnetic_order": "ferromagnetic", "kind_of_order_is_decided_in_this_method": false}, "notes_on_the_results": {"notes": ["The optical frequencies at Γ are without the shift of the longitudinal modes, which takes none above the highest.", "The zone's boundary is listed only where a wave doubles the cell. The softest mode there has 94% of its kinetic energy on V. V moves furthest.", "The forces are those of its calculated ferromagnetic order at 0 K.", "The remaining notes are on the crystal's structure and ground state.", "The crystal lies 9 meV per atom above another structure of this formula, one from our own calculations in space group P2_1/c too but with its atoms arranged differently.", "The magnetic order is undecided, since the lowest states are too close to rank with confidence.", "The gap depends on the order: in r²SCAN+U and on the same k-points, another state, with opposed spins and no net moment, has a gap that is 0.41 eV wider."]}, "run_times": {"this_property": ["r²SCAN+U single point, 82 runs (spin-polarised): from 19 s (12 atoms, 480 k-points) to 1.8 min (24 atoms, 240 k-points) on 16 vCPUs (AMD EPYC), summing to 1.8 h.", "PBEsol+U single point, 5 runs (12 atoms, spin-polarised): from 4 s (60 k-points, light settings) to 23 s (480 k-points) on 4 vCPUs, summing to 53 s.", "PBEsol+U search for the lowest filling of the orbitals, 2 runs (12 atoms, 24 k-points, spin-polarised, light settings): 7 to 32 s each on 4 vCPUs (Intel Xeon).", "PBEsol+U relaxation, 2 runs (12 atoms, 160 k-points, spin-polarised): 29 s (6 steps) and 2.2 min (7 steps) on 4 vCPUs.", "PBEsol+U relaxation (12 atoms, 350 k-points, spin-polarised, 2 steps): 4 s on one H100 GPU.", "PBEsol+U single point with band energies (12 atoms, 350 k-points, bands at 310 k-points, spin-polarised): 20 s on 16 vCPUs (AMD EPYC).", "PBEsol+U single point with band energies, 2 runs (12 atoms, 350 k-points, spin-polarised): 13 s (bands at 17 k-points) and 15 s (bands at 32 k-points) on 4 vCPUs (AMD EPYC).", "PBEsol+U DFPT permittivity and Born charges with their ground state (12 atoms, 350 k-points, 480-point k-mesh for the field's response in a reduced basis, spin-polarised): 7.7 min on 16 vCPUs (AMD EPYC).", "phonopy, phonon spectrum and thermal properties from given force constants (12 atoms): 4 s on 4 vCPUs (AMD EPYC).", "phonopy, phonon density of states from given force constants (12 atoms): 3 s on 4 vCPUs (AMD EPYC).", "phonopy, phonon dispersion from given force constants (12 atoms): 1 s on 4 vCPUs (AMD EPYC).", "Together these used 31 vCPU-hours and 4 s of an H100."]}}